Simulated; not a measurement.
{"formula": "ScPt3Ga2", "space_group": "P6_3/mmc", "property": "optical response and colour of a metal", "method": {"name": "r²SCAN", "program": "dft", "known_error": "In our tests on 21 metals, its reflectance near 633 nm missed the measured one by 4 percentage points in the median, but by 19 to 28 in copper, TiN and AuAl₂, and in an earlier test by 38 in VN."}, "notes": ["The spectrum is that of independent particles, without local fields or spin–orbit coupling. The free electrons' damping isn't calculated, but taken as 0.1 eV. The transitions between bands are smeared by 0.1 eV, and their lifetimes, which would smooth peaks and dips, are left out.", "A reflectance is a flat surface's at normal incidence, and the colour is that of its mirror reflection in daylight. They and ε are means over polarisations. The film is free-standing and has that mean ε, and the sunlight is AM1.5G. The sphere is far smaller than the wavelength, and a value for a range is a mean over photon energy. The dip is the lowest clear local minimum from 390 to 750 nm, and its place is only rough.", "The lowest plasmon is taken as the first energy at which ε₁ rises through zero with an ε₂ under 2, or under 5 if that zero is sharp. The strongest peak of energy loss can lie far higher. Over 8 eV ε₁ often grazes zero, so the plasmon can be many eV wide, and another zero could have counted. Its energy hasn't been tested against measurement."], "structure": {"cell": {"a": 4.312, "c": 11.936}, "sites": [["Sc", "2b", 0, 0, 0.25], ["Pt", "2a", 0, 0, 0], ["Pt", "4f", "1/3", "2/3", 0.13], ["Ga", "4f", "1/3", "2/3", 0.5897]], "relaxed_in": "r²SCAN", "starting_structure": "a guess, made by putting other elements into another crystal's structure, and relaxing or resizing it with learned potentials"}, "values": {"unscreened_plasma_energy_of_free_electrons_eV": 4.57, "least_unscreened_plasma_energy_over_polarisations_eV": 3.25, "polarisation_of_plasmon_and_onset": "across c", "lowest_plasmon_eV": 14.24, "interband_onset_eV": null, "reflectance_percent": {"450 nm": 43, "550 nm": 39, "633 nm": 46, "650 nm": 48}, "permittivity_at_633_nm": {"ε1": -0.2, "ε2": 12}, "dip_in_reflectance": {"wavelength_nm": 520, "reflectance_percent": 36}, "interband_ε2": {"0.5 eV": 50, "0.75 eV": 44, "1 eV": 40, "1.25 eV": 26, "1.5 eV": 17, "2 eV": 11, "3 eV": 15, "5 eV": 9.3}, "plasmonic_quality_−ε1/ε2_at_633_nm": 0.02, "colour_CIELAB": {"L*": 69, "a*": 8, "b*": -3, "C*": 9}, "sunlight_absorbed_by_an_opaque_piece_percent": 44, "daylight_through_a_10_nm_film_percent": 38, "width_of_hyperbolic_range_eV": 0.0, "absorption_of_a_small_sphere_in_water_um2_per_um3": {"400 to 700 nm": 15, "700 to 1350 nm": 6.5}, "mean_interband_ε2_from_800_to_2500_nm": 35}, "ground_state": {"method": "r²SCAN", "program": "dft", "energy_above_hull_meV_per_atom": 0, "magnetic_order": "none"}, "notes_on_the_results": {"notes": ["The free electrons' plasma energy is 4.57 eV (5.1 across c and 3.2 along c). The plasmon is given for light polarised across c, where the crystal conducts best. That polarisation's ε₁ first rises through zero at 2.10 eV, but with an ε₂ of 9.5 that is too damped to count as a plasmon. The lowest zero that is sharp, or has little loss, is the plasmon at 14.24 eV.", "Up to 8 eV, the mean ε₂ of the transitions between bands has a local peak of 15 at 3.9 eV. For light polarised across c, the ε₂ of the transitions between bands is already over 1 at 0.3 eV, the lowest energy that is looked at, so no onset is given. A clear window, in which it stays under 1 just above the plasmon, is looked for only where the plasmon lies under 5 eV.", "At 633 nm, by axis, ε is −1.9 + 11i across c and 3.1 + 14i along c. Depending on the polarisation, it reflects 47% across c and 44% along c, a contrast of 3 points.", "Between 0.5 and 5 eV, a small sphere of it in water absorbs with its most prominent peak at 2.10 eV, where its cross-section for each volume is 18 μm² per μm³ and ε is 0.04 + 9.5i for the polarisation that absorbs most. By 5 eV that cross-section has risen further, to 58. The sphere's plasmon needs ε₁ near −3.5 and a small ε₂.", "From 5.94 eV to 7.98 eV, ε₁ is negative for one polarisation and positive for another, and that is the widest of several such stretches. But to count as hyperbolic it has to be larger in size than ε₂ in both, and no such range is 0.05 eV wide. Within that stretch it comes nearest at 7.60 eV, where ε is −1.8 + 5.8i across c and 1.1 + 5.2i along c."]}, "run_times": {"this_property": ["r²SCAN single point with independent-particle optics (12 atoms, 400 k-points, 191 bands, k·p interpolation between the k-points): 2.7 min on 4 vCPUs (AMD EPYC)."]}}